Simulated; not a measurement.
{"formula": "GeS2", "space_group": "Fdd2", "property": "lattice thermal conductivity", "of": {"temperature_K": 600}, "method": {"name": "the phonons' Boltzmann equation with three-phonon, four-phonon and isotope scattering, and wave-like tunnelling between branches, on forces from r²SCAN+rVV10", "program": "The DFT code, phono3py 4.13 and FourPhonon 1.3, with our own scripts for the force constants", "known_error": "In our test of r²SCAN near 300 K on 7 crystals with such strongly damped phonons, it was typically a factor of 1.4 from the measured value, and mostly too low."}, "notes": ["The conductivity is a mean over directions, for the perfect lattice as it is at 0 K, whether or not that survives to this temperature.", "The force constants were fitted to the forces in 78 randomly displaced supercells, with Born charges found by perturbation theory with r²SCAN.", "The strongest bonds set the cubic forces' share, which says little of a loosely held atom.", "The carriers' medians are weighted by the heat that each mode carries, and that of the free path needn't be the product of the other two. These medians follow whichever modes still carry the heat, so more scattering can raise them.", "The carriers' speed along a direction is only its part that way, and the figures that name no direction are of the mean.", "Branches are counted from the lowest at each wavevector.", "The phonons' mesh has 420 wavevectors, and a listed mode's share of the heat is that of all its equivalent wavevectors together. The modes nearest Γ also stand for the longer waves that the mesh misses, so their shares, and those of the lowest frequencies, depend on the mesh. The four-phonon rates are sampled at random, so the lifetime and share of a mode that is scattered mostly that way can be far off.", "Tunnelling between branches is in the conductivity, and is left out of the shares of the heat and of the medians. Tunnelling isn't calculated again for any figure in grains, with one isotope or without four-phonon scattering.", "The grains' walls are taken to scatter every phonon.", "Wavevectors q are in the reciprocal axes of the conventional cell.", "The remaining notes are on the crystal's structure and ground state.", "The gap in r²SCAN+rVV10 is typically 20 to 30% too narrow, by our tests."], "caution": "Some of these results are doubtful; see the notes after them.", "values": {"conductivity_W_per_m_K": 0.55, "conductivity_by_axis_W_per_m_K": {"a": 0.71, "b": 0.63, "c": 0.3}, "isotopically_pure_conductivity_W_per_m_K": 0.55, "conductivity_in_100_nm_grains_W_per_m_K": 0.52, "lattice_thermal_diffusivity_mm2_per_s": 0.35, "isochoric_heat_capacity_MJ_per_m3_K": 1.58, "heat_carriers": {"median_free_path_nm": 2.3, "median_speed_km_per_s": 1.5, "median_lifetime_ps": 1.6, "percent_of_heat_capacity_that_carries_half_the_heat": 1.5}, "heat_carriers_along_the_best_direction": {"median_speed_km_per_s": 1.3, "median_lifetime_ps": 1.7, "percent_of_heat_capacity_that_carries_half_the_heat": 0.79}, "heat_carriers_along_the_worst_direction": {"median_speed_km_per_s": 1.0, "median_lifetime_ps": 2.0, "percent_of_heat_capacity_that_carries_half_the_heat": 0.47}, "frequency_below_which_heat_is_carried_cm-1": {"50%": 37, "90%": 204}, "percent_of_heat_by_frequency_cm-1": {"0 to 25": 33, "25 to 50": 23, "50 to 75": 8, "75 to 100": 7, "100 to 125": 4, "125 to 150": 4, "150 to 175": 4, "175 to 200": 5, "200 to 225": 7, "over 225": 5}, "percent_of_heat_by_branch": {"1": 24, "2": 13, "3": 18, "4": 2, "5": 2, "6": 1, "7 to 54": 41}, "modes_that_carry_the_most_heat": [{"branch": 3, "at": "q = (0, 1/3, 0)", "equivalent_wavevectors": 2, "frequency_cm-1": 24, "speed_km_per_s": 4.7, "lifetime_ps": 13, "percent_of_heat": 5.8}, {"branch": 1, "at": "q = (1/5, 0, 0)", "equivalent_wavevectors": 2, "frequency_cm-1": 14, "speed_km_per_s": 2.4, "lifetime_ps": 25, "percent_of_heat": 3.6}, {"branch": 1, "at": "q = (1/5, 1/3, 0)", "equivalent_wavevectors": 4, "frequency_cm-1": 16, "speed_km_per_s": 2.0, "lifetime_ps": 13, "percent_of_heat": 2.2}, {"branch": 1, "at": "q = (0, 1/3, 1/7)", "equivalent_wavevectors": 4, "frequency_cm-1": 18, "speed_km_per_s": 2.0, "lifetime_ps": 11, "percent_of_heat": 2.1}, {"branch": 3, "at": "q = (1/5, 0, 0)", "equivalent_wavevectors": 2, "frequency_cm-1": 24, "speed_km_per_s": 3.7, "lifetime_ps": 6.1, "percent_of_heat": 2.1}, {"branch": 3, "at": "q = (0, 1/3, 1/7)", "equivalent_wavevectors": 4, "frequency_cm-1": 27, "speed_km_per_s": 3.6, "lifetime_ps": 2.9, "percent_of_heat": 1.9}, {"branch": 1, "at": "q = (0, 1/3, 0)", "equivalent_wavevectors": 2, "frequency_cm-1": 8, "speed_km_per_s": 1.4, "lifetime_ps": 43, "percent_of_heat": 1.8}, {"branch": 1, "at": "q = (1/5, 1/3, 1/7)", "equivalent_wavevectors": 8, "frequency_cm-1": 16, "speed_km_per_s": 1.6, "lifetime_ps": 9.0, "percent_of_heat": 1.8}], "heat_capacity_weighted_anharmonic_linewidth_percent_of_frequency": 6.4, "that_linewidth_without_four_phonon_scattering_percent": 2.3, "cubic_forces_at_classical_thermal_displacements_percent_of_harmonic": 23, "four_phonon_percent_of_heat_carrying_phonons_scattering": 48, "tunnelling_percent_of_conductivity": 47}, "structure": {"cell": {"a": 11.761, "b": 22.524, "c": 6.886}, "sites": [["Ge", "8a", 0, 0, 0], ["Ge", "16b", 0.1242, 0.1124, 0.2664], ["S", "16b", 0.0498, 0.4258, 0.3033], ["S", "16b", 0.0596, 0.3716, 0.8174], ["S", "16b", 0.0908, 0.2712, 0.4115]], "relaxed_in": "r²SCAN+rVV10", "starting_structure": "a calculated one from the Materials Project"}, "ground_state": {"method": "r²SCAN+rVV10", "program": "dft", "energy_above_hull_meV_per_atom": 6, "magnetic_order": "none"}, "notes_on_the_results": {"notes": ["The conductivity would be 75% higher without four-phonon scattering, and 3% higher in the relaxation-time approximation.", "Our own correction for the longest sound waves, which phono3py's mesh samples poorly, gives 6% of the conductivity.", "At 600 K its phonons are strongly damped. Heat then also shifts their frequencies, which is left out, and can change the value by a third or more.", "A separate calculation of its harmonic spectrum, by frozen waves, found no imaginary mode at its own wavevectors.", "The remaining notes are on the crystal's structure and ground state.", "The crystal lies 6 meV per atom above another structure of this formula, a measured one (COD 1528803) in space group I-42d."]}, "run_times": {"this_property": ["Drawing of randomly displaced supercells: 1 s on 4 vCPUs (AMD EPYC).", "r²SCAN+rVV10 single point, 82 runs: from 9 s (54 atoms, 6 k-points) to 38 s (90 atoms, 6 k-points) on 16 vCPUs, summing to 23 min.", "r²SCAN DFPT permittivity and Born charges with their ground state (18 atoms, 32 k-points, 32-point k-mesh for the density and further k-points of its own for the field's response): 17 s on 16 vCPUs (AMD EPYC).", "phono3py and FourPhonon, phonon Boltzmann transport with three-phonon scattering and randomly sampled four-phonon processes, after a fit of force constants to given forces (18 atoms, 420 three-phonon q-points): 5.8 min on 16 vCPUs (AMD EPYC).", "Together these used 7.8 vCPU-hours."]}}